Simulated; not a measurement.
{"property": "core-level binding energies and their shifts (XPS)", "surface": "bare monoclinic HfO₂(-111)", "species": "Br2 (bromine), after a reaction on the surface. It is split into Br (bonded to the surface's Hf) and Br (bonded to the surface's O). Within the adsorbate 1 Br–Br bond opened.", "structure_from": "r²SCAN+rVV10 in our DFT code relaxed it, after a search with a learned potential. That search was for the whole adsorbate and met this product on the way, so other products may lie lower, and the barrier to it wasn't calculated. In that functional it lies at -1.19 eV from the clean slab and the free adsorbate.", "series": ["Core levels of the products of the adsorption of the halogens on bare monoclinic HfO₂(-111), changing the halogen", "Core levels of the products of the adsorption of Br2 on bare oxides, changing the oxide", "Core levels of the products of the adsorption of Br2 on monoclinic HfO₂(-111), changing how the surface is ended"], "slab": "The slab was cut from the bulk crystal, with 3 trilayers, of which the lowest is held. Its back is bare and relaxed. Here its cell has 72 O, 36 Hf and 2 Br in all, on 1.31 nm², which makes 0.76 of the added species per nm².", "definition": "A binding energy is the energy that takes one electron out of that atom's core shell, with the other electrons relaxed and the nuclei held, as in the main line of an X-ray photoelectron spectrum (XPS). It counts from the clean face's vacuum level, with the substrate's own lines held where they are on the clean face, as spectra are aligned in practice. A measured spectrum counts from the sample's Fermi level, and so lies several eV lower, so it's the distances between the lines here, the substrate's included, that compare with one. A shift is this line less the other, so that a positive one is a higher binding energy. Its initial-state part is the change in the depth of the shell's Kohn–Sham level without a hole, and its final-state part is the rest, which is negative where the hole is better screened. Satellites, multiplets and vibrations are left out.", "method": "Plane-wave PAW DFT in VASP 6.6.1, in r²SCAN, HSE06 and PBEsol, all on that one structure, with a cutoff of 450 eV, real-space projectors, Gaussian smearing of 0.05 eV, the Γ point, and the Coulomb kernel cut off across the vacuum. The PAW files are O, Hf_sv_GW and Br_GW. Each energy is the difference of two self-consistent total energies, with and without the hole (ΔSCF). The hole is spherical and has no spin, and the rest of the core is frozen. The runs have no spin. The electron leaves the slab. Our own classical correction turns the thin slab, with a hole in every cell, into a thick solid with one hole. It treats the hole as a charge in a layered dielectric (after Komsa and Pasquarello, Phys. Rev. Lett. 110, 095505, 2013), whose permittivity is the slab's own answer to a field in r²SCAN. With a hole the bands' fillings are held, with few or no empty bands, so VASP's warnings of too few bands and of their order are expected. The energy is minimised until a step gains under 3 meV, or for at most 16 steps (twice, if those still gain over 30), in PBEsol from the ground state's orbitals, and then in each other functional from the last one's. That aims at the state which grows out of the ground state, though where the hole pulls an empty level down, electrons can drift into it. Charges are Bader's, from critic2, and count the hole's own. They're only a rough guide to a shift, since a hole makes its atom's basin swell, and the border between two atoms of one element moves easily. So a species' gain of Bader electrons overstates what the hole draws from the slab, most of all where its atom is bonded to the surface. A bond here is a distance within about 0.4 Å of the sum of two covalent radii.", "scale": "The calculation gives only differences, so each functional is made to match one measured line of each element, which no shift depends on: Br 3d5/2 at 77.36 eV in HBr gas (as given by Beach, 1985); Hf 4f7/2 at 14.2 eV from the Fermi level in hafnium (as given by the X-Ray Data Booklet), with HSE06 made to match r²SCAN on HfCl4 gas instead; O 1s at 539.9 eV in H2O gas (as given by Ozaki et al., 2016). ", "known_errors": "Our lab check was on OH, water and small molecules on oxides, half of them on TiO₂. r²SCAN missed 14 measured shifts between two lines of one element in one sample by 0.30 eV on average, or 11% of their mean size (HSE06 by 0.31 eV and PBEsol by 0.29 eV), and by 1.1 at most, and had the right sign in 14 of the 14 of 0.2 eV or more. It missed 4 distances between lines of unlike elements by 0.34 eV on average, or 0.16% (HSE06 by 0.26 eV and PBEsol by 0.53 eV), and by 0.5 at most. That met our own marks. It had no case like this one, with such a species on this sort of substrate, so these values' errors may be larger. A transition metal's own line in a compound is less sure: r²SCAN missed 6 measured shifts of Ti, Cr, Fe and Co between gases by 0.45 eV on average, or 18% (HSE06 by 0.30 eV). The scale of Hf is set in a metallic crystal, and carries over to other materials less well. On such scales r²SCAN's binding energies of gases were off from measurements by -0.1 to +0.1 eV for Sn, -1.2 to -0.3 eV for Ti, -1.1 to -0.3 eV for Cr, +0.3 to +0.4 eV for Fe and +0.2 to +0.9 eV for Co (at most 0.3%), and no other element was tested. A distance between such a line and another element's has that error too, and shifts between like compounds should be surer. On the molecules by which we chose the PAW files, r²SCAN's shifts differed on average from those of all-electron PySCF, whose whole core relaxes, by 0.08 eV for Br (3%; 4 molecules; 0.01 eV in the final-state part alone), 0.04 eV for Hf (2%; 3 molecules; 0.25 eV in the final-state part alone) and 0.03 eV for O (2%; 8 molecules; 0.05 eV in the final-state part alone). In tests on a few insulators and semiconductors, a line moved by 0.03 eV on average and 0.16 at most with the holes twice as far apart, at the same coverage (21 holes, in PBEsol); by 0.03 eV on average and 0.10 at most with a thicker slab (9 holes, in PBEsol); by 0.01 eV on average and 0.08 at most with a finer k-mesh (15 holes, in PBEsol); by 0.03 eV on average and 0.13 at most with a cutoff of 600 eV and exact projectors (9 holes, in r²SCAN). Between our thin slabs of one compound, the distance of the substrate's own lines from each other varies by up to about 0.4 eV (0.7 in SrTiO₃). No shift of a surface species from a free molecule was checked against measurements, and such a one also has the error of the face's vacuum level. The lines are for this coverage, and include the field of the species in the other cells. In three PBEsol tests outside metals, a quarter of the coverage moved a line by 0.14 to 0.37 eV, or 14 to 27% of the species' change to the vacuum level. A line also depends on its structure: bonds 0.02 Å shorter moved one molecule's Hf 4f by 0.22 eV.", "substrate": {"about": "Its own lines are of a hole on one atom near the clean slab's middle, which is only 4 Å under its outermost atoms, moved by their initial-state shifts to the mean of that element's atoms there.", "binding_energy_eV": {"Hf 4f7/2": {"r²SCAN": 21.57, "HSE06": 21.54, "PBEsol": 21.24}, "O 1s": {"r²SCAN": 535.48, "HSE06": 535.48, "PBEsol": 535.65}}, "standard_deviation_of_those_atoms'_levels_in_r²SCAN_eV": {"Hf": 0.1, "O": 0.33}, "electronic_permittivity_in_the_slab's_middle_in_r²SCAN": 4.5, "change_of_the_vacuum_level_from_the_clean_face's_in_r²SCAN_eV": 0.16}, "lines": [{"line": "Br 3d5/2", "atom": "Br1", "which_is": "Br, bonded to 2 Hf of the surface", "atoms_like_it_with_itself": 1, "bond_lengths_ang": {"surface Hf": [2.72, 3.12]}, "height_over_the_clean_face's_outermost_heavy_atom_ang": 1.1, "binding_energy_eV": {"r²SCAN": 73.7, "HSE06": 73.71, "PBEsol": 73.77}, "shifts": [{"from": "free Br2's Br bonded to Br", "eV": {"r²SCAN": -3.77, "HSE06": -3.73, "PBEsol": -3.69}, "initial-state_part_in_r²SCAN_eV": -2.03, "final-state_part_in_r²SCAN_eV": -1.74}], "in_r²SCAN": {"bader_charge_without_and_with_the_hole_e": [-0.67, 0.06], "species'_gain_of_bader_electrons_with_the_hole": 0.25, "correction_for_the_hole's_images_already_included_eV": 2.43}}, {"line": "Br 3d5/2", "atom": "Br2", "which_is": "Br, bonded to O of the surface", "atoms_like_it_with_itself": 1, "bond_lengths_ang": {"surface O": [1.82]}, "height_over_the_clean_face's_outermost_heavy_atom_ang": 1.7, "rerun": "So r²SCAN and HSE06 were run again from r²SCAN's own ground state, which stops sooner, with less of that transfer, and those are the values here. Where a transfer is real, the first value may be the better one. PBEsol's correction for the images takes the new dipole too. At first r²SCAN gave 75.81 eV.", "doubt": "Its energy was slow to settle, probably as electrons drifted into a level that the hole pulls down. So every functional's value may include some or all of that transfer, and a measured line may be split, or lie higher. ", "binding_energy_eV": {"r²SCAN": 75.97, "HSE06": 76.16, "PBEsol": 75.88}, "shifts": [{"from": "free Br2's Br bonded to Br", "eV": {"r²SCAN": -1.5, "HSE06": -1.28, "PBEsol": -1.59}, "initial-state_part_in_r²SCAN_eV": 0.15, "final-state_part_in_r²SCAN_eV": -1.65}], "in_r²SCAN": {"bader_charge_without_and_with_the_hole_e": [0.29, 0.7], "species'_gain_of_bader_electrons_with_the_hole": 0.57, "correction_for_the_hole's_images_already_included_eV": 2.43}}, {"line": "Hf 4f7/2", "atom": "Hf3", "which_is": "surface Hf bonded to 6 O, and to Br of the species", "atoms_like_it_with_itself": 2, "bond_lengths_ang": {"O": [2.04, 2.13, 2.14, 2.19, 2.2, 2.2], "species Br": [2.72]}, "height_over_the_clean_face's_outermost_heavy_atom_ang": -1.3, "binding_energy_eV": {"r²SCAN": 21.67, "HSE06": 21.65, "PBEsol": 21.33}, "shifts": [{"from": "the substrate's own line", "eV": {"r²SCAN": 0.1, "HSE06": 0.11, "PBEsol": 0.09}, "initial-state_part_in_r²SCAN_eV": 0.1, "final-state_part_in_r²SCAN_eV": 0.0}], "in_r²SCAN": {"bader_charge_without_and_with_the_hole_e": [2.6, 2.7], "range_of_the_like_atoms'_initial-state_shifts_from_this_one_eV": [0.0, 0.18], "correction_for_the_hole's_images_already_included_eV": 2.22}}, {"line": "O 1s", "atom": "O4", "which_is": "surface O bonded to 2 Hf, and to Br of the species", "atoms_like_it_with_itself": 1, "bond_lengths_ang": {"Hf": [2.2, 2.2], "species Br": [1.82]}, "height_over_the_clean_face's_outermost_heavy_atom_ang": 0.1, "doubt": "Its energy was slow to settle, probably as electrons drifted into a level that the hole pulls down. So every functional's value may include some or all of that transfer, and a measured line may be split, or lie higher. ", "binding_energy_eV": {"r²SCAN": 537.04, "HSE06": 537.1, "PBEsol": 537.11}, "shifts": [{"from": "the substrate's own line", "eV": {"r²SCAN": 1.56, "HSE06": 1.61, "PBEsol": 1.46}, "initial-state_part_in_r²SCAN_eV": 1.34, "final-state_part_in_r²SCAN_eV": 0.22}], "in_r²SCAN": {"bader_charge_without_and_with_the_hole_e": [-1.01, -0.65], "correction_for_the_hole's_images_already_included_eV": 2.32}}], "agreement_of_the_functionals": {"shifts_whose_sign_they_agree_on": 3, "shifts_whose_sign_they_disagree_on": 0, "other_shifts_within_0.1_eV_of_zero_in_one_or_more": 1, "their_mean_span": "0.14 eV, or 8% of the shifts' mean size"}, "clean_face's_top_atoms'_binding_energies_in_r²SCAN_eV": ["O bonded to 2 Hf, 0.0 Å deep: 534.35", "Hf bonded to 6 O, 1.4 Å deep: 21.67", "O bonded to 3 Hf, 0.5 Å deep: 535.17", "Hf bonded to 7 O, 1.4 Å deep: 21.33", "O bonded to 4 Hf, 2.2 Å deep: 535.37", "O bonded to 3 Hf, 1.0 Å deep: 535.04", "O bonded to 3 Hf, 2.5 Å deep: 535.28"], "structure": {"about": "In Å, with z along the outward normal. The atoms with lines are numbered, and the rest of the species and the slab's nearest atoms follow.", "cell_ang": [[11.87, 0.0, 0.0], [-4.945, 11.033, 0.0], [0.0, 0.0, 21.0]], "atoms": ["Br1 0.00 0.00 0.00", "Br2 4.01 -1.53 0.57", "Hf3 -0.53 -1.16 -2.40", "O4 4.12 -0.58 -0.98", "O -2.46 -1.67 -1.98", "O -0.15 -3.17 -2.99", "O 0.70 0.38 -3.22", "O -1.75 0.65 -2.59", "O -0.94 -1.27 -4.57", "Hf 5.22 -1.48 -2.66", "Hf 2.38 0.33 -1.99", "O 1.54 -1.67 -1.85", "O 3.49 -0.44 -3.50", "O 3.82 1.92 -1.98", "O 3.98 -3.05 -2.26", "O 6.96 -1.51 -1.55", "O 6.14 0.49 -3.03", "O 1.41 2.24 -1.62", "Hf 0.20 -3.09 -5.08", "Hf -3.69 0.06 -2.28", "Hf 0.35 0.34 -5.35", "Hf -0.51 2.28 -2.50", "O 1.49 -1.51 -5.27", "Hf 1.95 -3.65 -2.26"]}, "run_times": ["the ground state of a slab in VASP, in PBEsol and then r²SCAN and then HSE06, with its answer to a field (110 atoms): 3,589 s on 16 vCPUs (AMD EPYC).", "a core hole of a slab in VASP, in PBEsol and then r²SCAN and then HSE06, 4 runs (110 atoms): 1,293 to 2,706 s each on 16 vCPUs (AMD EPYC, Intel Xeon).", "a core hole of a slab in VASP, in r²SCAN and then HSE06 (110 atoms): 2,766 s on 16 vCPUs (Intel Xeon)."]}